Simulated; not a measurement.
{"material": "amorphous Zr₀.₇Si₀.₃O₁.₇₁N₀.₁₉ on 4H-SiC", "family": "amorphous insulators on GaN and silicon carbide", "design": {"channel": "4H-SiC", "host": "Zr", "guest": "Si", "share": 0.3, "nitrogen": 0.1}, "what": "one periodic stack of amorphous Zr₀.₇Si₀.₃O₁.₇₁N₀.₁₉ and 4H-SiC(0001), with two interfaces", "formula": "Zr24C120H24N8O68Si130", "method": "Quenched from the melt with the learned potential PET-MAD, and partly relaxed in r²SCAN with the channel's inner planes held. The barriers use this stack's line-up, HSE06 edges for the channel, and dielectric-dependent PBE0 edges for the vibrating glass. The channel is two mirrored halves, whose backs are capped with hydrogen and face each other across a gap.", "check_against_measurements": {"summary": "Barriers for holes were compared with 18 photoemission values from three groups, mostly of simple oxides on GaN. A change of insulator within one group's values was 0.63 eV off, against 1.03 eV for predicting no change, but among the metal oxides alone it was hardly better than predicting no change. Barriers for electrons failed the same check (1.6 eV off, no better than no change), and oxynitrides, the interface's own dipole and the other properties are unchecked.", "properties": {"barrier for holes": {"bar": "missed, with an error in a change of 0.63 eV, where 0.5 was allowed and predicting no change gives 1.03", "least_change_taken_as_resolved": "0.65 eV"}}, "failed": {"barrier for electrons": "an error in a change of 1.63 eV, against a bar of 0.50 and 1.60 for predicting no change"}}, "known_limit": "Against 12 measured cases on GaN and SiC, ten of this method's conduction edges were within about 0.8 eV, as often high as low. MgO's was about 3 eV too low, and that of an oxide of Al and Ti 1.5 eV too high. So a change in the barrier for electrons between insulators was no better than predicting none.", "caveats": ["By our own rule, a cell is partly crystallised if its cations' strongest Bragg peak is over half a perfect crystal's. Glassy ones have 0.15 to 0.4 of it, and some lie between.", "The hybrid's gaps of these glasses can miss those of real films by about 2 eV either way. Silica's is 9.9 eV against a measured 8.9 (Afanas'ev and Stesmans, 2000), and MgO's barriers on GaN are 2.3 eV for holes and 0.1 for electrons, against a measured 1.2 and 2.8 (Supardan and colleagues, 2019)."], "quench_ps": 13.8, "partly_crystallised": false, "strongest_bragg_peak_of_the_cations": 0.279, "barriers_ev": {"electrons": 0.504, "holes": 2.04}, "r2scan_gap_at_one_k_point_ev": 2.08, "largest_force_left_ev_angstrom": 0.132, "structure_from_learned_potential": {"lattice_angstrom": [[9.228, 5.328, 0.0], [-9.228, 5.328, 0.0], [0.0, 0.0, 44.777]], "sites_fractional": [["Si", 0.9965, 0.4996, 0.6126], ["Si", 0.1626, 0.836, 0.6129], ["Si", 0.0027, 0.0041, 0.6099], ["Si", 0.1725, 0.3423, 0.6108], ["Si", 0.3342, 0.6679, 0.6123], ["Si", 0.3345, 0.1696, 0.6116], ["Si", 0.4989, 0.5061, 0.6105], ["Si", 0.6665, 0.8368, 0.6107], ["Si", 0.4971, 0.0013, 0.6115], ["Si", 0.667, 0.3389, 0.6137], ["Si", 0.83, 0.667, 0.6122], ["Si", 0.8419, 0.1678, 0.6141], ["C", 0.1655, 0.6684, 0.5999], ["C", 0.3312, 0.0006, 0.5977], ["C", 0.1689, 0.1717, 0.5977], ["C", 0.335, 0.506, 0.5963], ["C", 0.4982, 0.8356, 0.5975], ["C", 0.5009, 0.337, 0.5982], ["C", 0.6668, 0.6702, 0.5972], ["C", 0.8352, 0.0029, 0.5976], ["C", 0.6706, 0.1696, 0.6011], ["C", 0.8325, 0.5014, 0.5981], ["C", 0.9983, 0.8346, 0.5979], ["C", 0.0007, 0.3353, 0.5984], ["Si", 0.1664, 0.667, 0.5565], ["Si", 0.3326, 0.9996, 0.5558], ["Si", 0.1673, 0.1676, 0.5556], ["Si", 0.3337, 0.5013, 0.5551], ["Si", 0.4991, 0.8333, 0.5556], ["Si", 0.5004, 0.334, 0.556], ["Si", 0.6668, 0.6672, 0.5555], ["Si", 0.8336, 0.0008, 0.5555], ["Si", 0.668, 0.1675, 0.5569], ["Si", 0.8329, 0.5, 0.5561], ["Si", 0.9997, 0.8333, 0.5557], ["Si", 0.9995, 0.3334, 0.556], ["C", 0.1667, 0.5, 0.5418], ["C", 0.3333, 0.8333, 0.5418], ["C", 0.1667, 1.0, 0.5418], ["C", 0.3333, 0.3333, 0.5418], ["C", 0.5, 0.6667, 0.5418], ["C", 0.5, 0.1667, 0.5418], ["C", 0.6667, 0.5, 0.5418], ["C", 0.8333, 0.8333, 0.5418], ["C", 0.6667, 1.0, 0.5418], ["C", 0.8333, 0.3333, 0.5418], ["C", 0.0, 0.6667, 0.5418], ["C", 0.0, 0.1667, 0.5418], ["Si", 0.1667, 0.5, 0.4996], ["Si", 0.3333, 0.8333, 0.4996], ["Si", 0.1667, 1.0, 0.4996], ["Si", 0.3333, 0.3333, 0.4996], ["Si", 0.5, 0.6667, 0.4996], ["Si", 0.5, 0.1667, 0.4996], ["Si", 0.6667, 0.5, 0.4996], ["Si", 0.8333, 0.8333, 0.4996], ["Si", 0.6667, 1.0, 0.4996], ["Si", 0.8333, 0.3333, 0.4996], ["Si", 0.0, 0.6667, 0.4996], ["Si", 0.0, 0.1667, 0.4996], ["C", 0.1667, 0.6667, 0.4855], ["C", 0.3333, 0.0, 0.4855], ["C", 0.1667, 0.1667, 0.4855], ["C", 0.3333, 0.5, 0.4855], ["C", 0.5, 0.8333, 0.4855], ["C", 0.5, 0.3333, 0.4855], ["C", 0.6667, 0.6667, 0.4855], ["C", 0.8333, 0.0, 0.4855], ["C", 0.6667, 0.1667, 0.4855], ["C", 0.8333, 0.5, 0.4855], ["C", 0.0, 0.8333, 0.4855], ["C", 0.0, 0.3333, 0.4855], ["Si", 0.1667, 0.6667, 0.4433], ["Si", 0.3333, 0.0, 0.4433], ["Si", 0.1667, 0.1667, 0.4433], ["Si", 0.3333, 0.5, 0.4433], ["Si", 0.5, 0.8333, 0.4433], ["Si", 0.5, 0.3333, 0.4433], ["Si", 0.6667, 0.6667, 0.4433], ["Si", 0.8333, 0.0, 0.4433], ["Si", 0.6667, 0.1667, 0.4433], ["Si", 0.8333, 0.5, 0.4433], ["Si", 0.0, 0.8333, 0.4433], ["Si", 0.0, 0.3333, 0.4433], ["C", 1.0, 0.5, 0.4294], ["C", 0.1667, 0.8333, 0.4294], ["C", 0.0, 0.0, 0.4294], ["C", 0.1667, 0.3333, 0.4294], ["C", 0.3333, 0.6667, 0.4294], ["C", 0.3333, 0.1667, 0.4294], ["C", 0.5, 0.5, 0.4294], ["C", 0.6667, 0.8333, 0.4294], ["C", 0.5, 1.0, 0.4294], ["C", 0.6667, 0.3333, 0.4294], ["C", 0.8333, 0.6667, 0.4294], ["C", 0.8333, 0.1667, 0.4294], ["Si", 1.0, 0.5, 0.3871], ["Si", 0.1667, 0.8333, 0.3871], ["Si", 0.0, 0.0, 0.3871], ["Si", 0.1667, 0.3333, 0.3871], ["Si", 0.3333, 0.6667, 0.3871], ["Si", 0.3333, 0.1667, 0.3871], ["Si", 0.5, 0.5, 0.3871], ["Si", 0.6667, 0.8333, 0.3871], ["Si", 0.5, 1.0, 0.3871], ["Si", 0.6667, 0.3333, 0.3871], ["Si", 0.8333, 0.6667, 0.3871], ["Si", 0.8333, 0.1667, 0.3871], ["C", 0.1667, 0.6667, 0.373], ["C", 0.3333, 0.0, 0.373], ["C", 0.1667, 0.1667, 0.373], ["C", 0.3333, 0.5, 0.373], ["C", 0.5, 0.8333, 0.373], ["C", 0.5, 0.3333, 0.373], ["C", 0.6667, 0.6667, 0.373], ["C", 0.8333, 0.0, 0.373], ["C", 0.6667, 0.1667, 0.373], ["C", 0.8333, 0.5, 0.373], ["C", 0.0, 0.8333, 0.373], ["C", 0.0, 0.3333, 0.373], ["H", 0.1667, 0.6667, 0.3491], ["H", 0.3333, 0.0, 0.3491], ["H", 0.1667, 0.1667, 0.3491], ["H", 0.3333, 0.5, 0.3491], ["H", 0.5, 0.8333, 0.3491], ["H", 0.5, 0.3333, 0.3491], ["H", 0.6667, 0.6667, 0.3491], ["H", 0.8333, 0.0, 0.3491], ["H", 0.6667, 0.1667, 0.3491], ["H", 0.8333, 0.5, 0.3491], ["H", 0.0, 0.8333, 0.3491], ["H", 0.0, 0.3333, 0.3491], ["Si", 0.9991, 0.4932, 0.9988], ["Si", 0.1629, 0.8379, 0.0003], ["Si", 0.9975, 0.0005, 0.0014], ["Si", 0.1708, 0.33, 0.9988], ["Si", 0.3313, 0.6685, 0.0008], ["Si", 0.3367, 0.1643, 0.0004], ["Si", 0.4968, 0.4989, 0.9985], ["Si", 0.6636, 0.833, 0.9982], ["Si", 0.4989, 0.9973, 0.0012], ["Si", 0.6684, 0.3303, 0.9993], ["Si", 0.8374, 0.6679, 0.9993], ["Si", 0.8328, 0.1613, 0.0], ["C", 0.1623, 0.6658, 0.0127], ["C", 0.3331, 0.9977, 0.0147], ["C", 0.1691, 0.1653, 0.014], ["C", 0.3322, 0.5004, 0.0135], ["C", 0.4993, 0.8312, 0.0149], ["C", 0.5027, 0.3349, 0.0133], ["C", 0.6665, 0.6656, 0.0117], ["C", 0.8289, 0.9963, 0.0147], ["C", 0.667, 0.1648, 0.014], ["C", 0.8343, 0.4981, 0.013], ["C", 0.9975, 0.8336, 0.0153], ["C", 0.0019, 0.3291, 0.0132], ["Si", 0.1656, 0.6664, 0.0558], ["Si", 0.3331, 0.9995, 0.0565], ["Si", 0.1672, 0.1667, 0.0561], ["Si", 0.3331, 0.5, 0.056], ["Si", 0.5003, 0.833, 0.0565], ["Si", 0.5009, 0.3341, 0.0558], ["Si", 0.6666, 0.6666, 0.0553], ["Si", 0.8319, 0.999, 0.0564], ["Si", 0.6668, 0.1664, 0.0562], ["Si", 0.8335, 0.4997, 0.0557], ["Si", 0.9994, 0.8333, 0.0567], ["Si", 0.0006, 0.3325, 0.0558], ["C", 0.1667, 0.5, 0.0702], ["C", 0.3333, 0.8333, 0.0702], ["C", 0.1667, 1.0, 0.0702], ["C", 0.3333, 0.3333, 0.0702], ["C", 0.5, 0.6667, 0.0702], ["C", 0.5, 0.1667, 0.0702], ["C", 0.6667, 0.5, 0.0702], ["C", 0.8333, 0.8333, 0.0702], ["C", 0.6667, 1.0, 0.0702], ["C", 0.8333, 0.3333, 0.0702], ["C", 0.0, 0.6667, 0.0702], ["C", 0.0, 0.1667, 0.0702], ["Si", 0.1667, 0.5, 0.1125], ["Si", 0.3333, 0.8333, 0.1125], ["Si", 0.1667, 1.0, 0.1125], ["Si", 0.3333, 0.3333, 0.1125], ["Si", 0.5, 0.6667, 0.1125], ["Si", 0.5, 0.1667, 0.1125], ["Si", 0.6667, 0.5, 0.1125], ["Si", 0.8333, 0.8333, 0.1125], ["Si", 0.6667, 1.0, 0.1125], ["Si", 0.8333, 0.3333, 0.1125], ["Si", 0.0, 0.6667, 0.1125], ["Si", 0.0, 0.1667, 0.1125], ["C", 0.1667, 0.6667, 0.1265], ["C", 0.3333, 0.0, 0.1265], ["C", 0.1667, 0.1667, 0.1265], ["C", 0.3333, 0.5, 0.1265], ["C", 0.5, 0.8333, 0.1265], ["C", 0.5, 0.3333, 0.1265], ["C", 0.6667, 0.6667, 0.1265], ["C", 0.8333, 0.0, 0.1265], ["C", 0.6667, 0.1667, 0.1265], ["C", 0.8333, 0.5, 0.1265], ["C", 0.0, 0.8333, 0.1265], ["C", 0.0, 0.3333, 0.1265], ["Si", 0.1667, 0.6667, 0.1687], ["Si", 0.3333, 0.0, 0.1687], ["Si", 0.1667, 0.1667, 0.1687], ["Si", 0.3333, 0.5, 0.1687], ["Si", 0.5, 0.8333, 0.1687], ["Si", 0.5, 0.3333, 0.1687], ["Si", 0.6667, 0.6667, 0.1687], ["Si", 0.8333, 0.0, 0.1687], ["Si", 0.6667, 0.1667, 0.1687], ["Si", 0.8333, 0.5, 0.1687], ["Si", 0.0, 0.8333, 0.1687], ["Si", 0.0, 0.3333, 0.1687], ["C", 1.0, 0.5, 0.1826], ["C", 0.1667, 0.8333, 0.1826], ["C", 0.0, 0.0, 0.1826], ["C", 0.1667, 0.3333, 0.1826], ["C", 0.3333, 0.6667, 0.1826], ["C", 0.3333, 0.1667, 0.1826], ["C", 0.5, 0.5, 0.1826], ["C", 0.6667, 0.8333, 0.1826], ["C", 0.5, 1.0, 0.1826], ["C", 0.6667, 0.3333, 0.1826], ["C", 0.8333, 0.6667, 0.1826], ["C", 0.8333, 0.1667, 0.1826], ["Si", 1.0, 0.5, 0.2249], ["Si", 0.1667, 0.8333, 0.2249], ["Si", 0.0, 0.0, 0.2249], ["Si", 0.1667, 0.3333, 0.2249], ["Si", 0.3333, 0.6667, 0.2249], ["Si", 0.3333, 0.1667, 0.2249], ["Si", 0.5, 0.5, 0.2249], ["Si", 0.6667, 0.8333, 0.2249], ["Si", 0.5, 1.0, 0.2249], ["Si", 0.6667, 0.3333, 0.2249], ["Si", 0.8333, 0.6667, 0.2249], ["Si", 0.8333, 0.1667, 0.2249], ["C", 0.1667, 0.6667, 0.239], ["C", 0.3333, 0.0, 0.239], ["C", 0.1667, 0.1667, 0.239], ["C", 0.3333, 0.5, 0.239], ["C", 0.5, 0.8333, 0.239], ["C", 0.5, 0.3333, 0.239], ["C", 0.6667, 0.6667, 0.239], ["C", 0.8333, 0.0, 0.239], ["C", 0.6667, 0.1667, 0.239], ["C", 0.8333, 0.5, 0.239], ["C", 0.0, 0.8333, 0.239], ["C", 0.0, 0.3333, 0.239], ["H", 0.1667, 0.6667, 0.2629], ["H", 0.3333, 0.0, 0.2629], ["H", 0.1667, 0.1667, 0.2629], ["H", 0.3333, 0.5, 0.2629], ["H", 0.5, 0.8333, 0.2629], ["H", 0.5, 0.3333, 0.2629], ["H", 0.6667, 0.6667, 0.2629], ["H", 0.8333, 0.0, 0.2629], ["H", 0.6667, 0.1667, 0.2629], ["H", 0.8333, 0.5, 0.2629], ["H", 0.0, 0.8333, 0.2629], ["H", 0.0, 0.3333, 0.2629], ["O", 0.4316, 0.8159, 0.9149], ["O", 0.5852, 0.9597, 0.8535], ["Zr", 0.6374, 0.4977, 0.6759], ["O", 0.4824, 0.0764, 0.9088], ["Zr", 0.157, 0.9903, 0.8431], ["N", 0.131, 0.0849, 0.8072], ["O", 0.6764, 0.3173, 0.9623], ["O", 0.4792, 0.9906, 0.6486], ["O", 0.3317, 0.8366, 0.6983], ["O", 0.8682, 0.8242, 0.7562], ["O", 0.3786, 0.3199, 0.9167], ["Zr", 0.4454, 0.0968, 0.7641], ["O", 0.1379, 0.3834, 0.7865], ["N", 0.9879, 0.5381, 0.7507], ["Zr", 0.832, 0.4337, 0.8719], ["O", 0.4082, 0.1177, 0.7166], ["O", 0.1488, 0.8471, 0.6498], ["Zr", 0.2006, 0.628, 0.9123], ["N", 0.818, 0.6641, 0.6502], ["Zr", 0.2619, 0.2946, 0.7907], ["O", 0.9825, 0.0053, 0.9657], ["O", 0.0954, 0.2206, 0.6925], ["Si", 0.7422, 0.1219, 0.7325], ["O", 0.6387, 0.3795, 0.845], ["O", 0.3757, 0.2446, 0.7611], ["O", 0.3369, 0.1585, 0.6477], ["Zr", 0.5105, 0.8406, 0.6746], ["O", 0.0982, 0.1717, 0.7535], ["N", 0.6532, 0.1498, 0.7597], ["Zr", 0.9442, 0.0117, 0.7816], ["O", 0.8216, 0.0474, 0.813], ["Si", 0.2408, 0.7756, 0.8018], ["Zr", 0.6186, 0.5286, 0.8142], ["O", 0.5065, 0.6849, 0.7001], ["Si", 0.4198, 0.6647, 0.7774], ["O", 0.9628, 0.8678, 0.919], ["O", 0.1475, 0.8571, 0.9646], ["O", 0.7967, 0.2325, 0.8534], ["Zr", 0.838, 0.956, 0.9331], ["O", 0.4234, 0.3676, 0.6926], ["Zr", 0.8578, 0.3145, 0.9339], ["O", 0.2704, 0.8625, 0.7682], ["Zr", 0.9285, 0.4573, 0.6912], ["O", 0.0535, 0.6833, 0.9224], ["O", 0.4762, 0.4898, 0.9619], ["Zr", 0.3161, 0.4792, 0.681], ["O", 0.4152, 0.3379, 0.8239], ["O", 0.8216, 0.0412, 0.7486], ["O", 0.1405, 0.5208, 0.703], ["Si", 0.9305, 0.521, 0.7875], ["O", 0.3667, 0.732, 0.8043], ["O", 0.9927, 0.4687, 0.9623], ["O", 0.1477, 0.9948, 0.6992], ["Zr", 0.0931, 0.3777, 0.7436], ["Zr", 0.7047, 0.8328, 0.7271], ["Si", 0.8092, 0.7644, 0.8674], ["O", 0.2873, 0.6192, 0.7532], ["O", 0.943, 0.9211, 0.8549], ["Zr", 0.7149, 0.1693, 0.8078], ["O", 0.4953, 0.9817, 0.9646], ["O", 0.7447, 0.4447, 0.7095], ["O", 0.3414, 0.6935, 0.9639], ["Zr", 0.2632, 0.2051, 0.7196], ["O", 0.2399, 0.7344, 0.875], ["O", 0.6656, 0.3547, 0.6504], ["Zr", 0.3241, 0.0117, 0.6772], ["O", 0.7546, 0.6864, 0.7067], ["Zr", 0.7884, 0.0352, 0.8634], ["O", 0.9909, 0.4336, 0.8981], ["Zr", 0.4114, 0.9357, 0.8759], ["O", 0.495, 0.5183, 0.647], ["O", 0.8523, 0.6393, 0.8715], ["O", 0.6909, 0.6989, 0.8391], ["O", 0.5696, 0.7813, 0.7619], ["Si", 0.3326, 0.4105, 0.9389], ["O", 0.8613, 0.6813, 0.9629], ["O", 0.6604, 0.8511, 0.6466], ["O", 0.8341, 0.1559, 0.9631], ["Si", 0.9634, 0.1042, 0.672], ["O", 0.3574, 0.1625, 0.9648], ["Si", 0.4879, 0.8374, 0.9491], ["O", 0.1923, 0.33, 0.9623], ["O", 0.8679, 0.9575, 0.6926], ["O", 0.7159, 0.3489, 0.907], ["O", 0.8771, 0.2674, 0.7165], ["O", 0.0742, 0.6444, 0.805], ["Zr", 0.1948, 0.7132, 0.7299], ["O", 0.2784, 0.4077, 0.7279], ["O", 0.9813, 0.4857, 0.6491], ["O", 0.8743, 0.163, 0.6512], ["Zr", 0.4972, 0.2363, 0.9312], ["O", 0.4506, 0.5368, 0.7893], ["N", 0.5093, 0.1475, 0.8085], ["Zr", 0.8386, 0.613, 0.741], ["O", 0.7394, 0.8381, 0.8897], ["O", 0.0074, 0.0124, 0.6473], ["Si", 0.475, 0.231, 0.8375], ["O", 0.2544, 0.8832, 0.8277], ["O", 0.0089, 0.6886, 0.7049], ["Si", 0.0065, 0.7781, 0.9417], ["O", 0.6433, 0.9908, 0.7083], ["N", 0.646, 0.8405, 0.9591], ["O", 0.347, 0.667, 0.6495], ["N", 0.3542, 0.1133, 0.8619], ["O", 0.877, 0.3678, 0.8027], ["N", 0.7827, 0.55, 0.7857], ["Zr", 0.9565, 0.823, 0.6783], ["O", 0.2917, 0.5049, 0.9176], ["O", 0.8461, 0.1184, 0.9058], ["O", 0.1924, 0.3664, 0.6464]]}, "structure_after_r2scan": {"lattice_angstrom": [[9.228, 5.328, 0.0], [-9.228, 5.328, 0.0], [0.0, 0.0, 44.777]], "sites_fractional": [["Si", 0.9967, 0.4983, 0.6125], ["Si", 0.1624, 0.8349, 0.6129], ["Si", 0.0024, 0.0032, 0.6101], ["Si", 0.172, 0.3401, 0.6108], ["Si", 0.3337, 0.6662, 0.6123], ["Si", 0.3346, 0.1682, 0.6118], ["Si", 0.4984, 0.5044, 0.6105], ["Si", 0.6665, 0.8358, 0.6108], ["Si", 0.4974, 0.0003, 0.6117], ["Si", 0.6674, 0.3379, 0.6137], ["Si", 0.8299, 0.6659, 0.6122], ["Si", 0.8414, 0.1666, 0.6141], ["C", 0.1655, 0.6675, 0.5999], ["C", 0.3315, 0.9997, 0.5978], ["C", 0.1689, 0.1702, 0.5978], ["C", 0.3345, 0.5042, 0.5964], ["C", 0.4982, 0.8346, 0.5977], ["C", 0.5009, 0.3358, 0.5983], ["C", 0.6663, 0.6691, 0.5973], ["C", 0.835, 0.0018, 0.5977], ["C", 0.6704, 0.1687, 0.6012], ["C", 0.8328, 0.5006, 0.598], ["C", 0.9983, 0.834, 0.598], ["C", 0.0007, 0.3341, 0.5985], ["Si", 0.1665, 0.6669, 0.5565], ["Si", 0.3326, 0.9993, 0.5558], ["Si", 0.1674, 0.1674, 0.5556], ["Si", 0.3336, 0.501, 0.5551], ["Si", 0.499, 0.833, 0.5557], ["Si", 0.5004, 0.3338, 0.556], ["Si", 0.6667, 0.667, 0.5556], ["Si", 0.8335, 0.0006, 0.5556], ["Si", 0.668, 0.1673, 0.5569], ["Si", 0.8329, 0.4999, 0.5561], ["Si", 0.9995, 0.8331, 0.5558], ["Si", 0.9996, 0.333, 0.5561], ["C", 0.1667, 0.5, 0.5418], ["C", 0.3333, 0.8333, 0.5418], ["C", 0.1667, 1.0, 0.5418], ["C", 0.3333, 0.3333, 0.5418], ["C", 0.5, 0.6667, 0.5418], ["C", 0.5, 0.1667, 0.5418], ["C", 0.6667, 0.5, 0.5418], ["C", 0.8333, 0.8333, 0.5418], ["C", 0.6667, 1.0, 0.5418], ["C", 0.8333, 0.3333, 0.5418], ["C", 0.0, 0.6667, 0.5418], ["C", 0.0, 0.1667, 0.5418], ["Si", 0.1667, 0.5, 0.4996], ["Si", 0.3333, 0.8333, 0.4996], ["Si", 0.1667, 1.0, 0.4996], ["Si", 0.3333, 0.3333, 0.4996], ["Si", 0.5, 0.6667, 0.4996], ["Si", 0.5, 0.1667, 0.4996], ["Si", 0.6667, 0.5, 0.4996], ["Si", 0.8333, 0.8333, 0.4996], ["Si", 0.6667, 1.0, 0.4996], ["Si", 0.8333, 0.3333, 0.4996], ["Si", 0.0, 0.6667, 0.4996], ["Si", 0.0, 0.1667, 0.4996], ["C", 0.1667, 0.6667, 0.4855], ["C", 0.3333, 0.0, 0.4855], ["C", 0.1667, 0.1667, 0.4855], ["C", 0.3333, 0.5, 0.4855], ["C", 0.5, 0.8333, 0.4855], ["C", 0.5, 0.3333, 0.4855], ["C", 0.6667, 0.6667, 0.4855], ["C", 0.8333, 0.0, 0.4855], ["C", 0.6667, 0.1667, 0.4855], ["C", 0.8333, 0.5, 0.4855], ["C", 0.0, 0.8333, 0.4855], ["C", 0.0, 0.3333, 0.4855], ["Si", 0.1667, 0.6667, 0.4433], ["Si", 0.3333, 0.0, 0.4433], ["Si", 0.1667, 0.1667, 0.4433], ["Si", 0.3333, 0.5, 0.4433], ["Si", 0.5, 0.8333, 0.4433], ["Si", 0.5, 0.3333, 0.4433], ["Si", 0.6667, 0.6667, 0.4433], ["Si", 0.8333, 0.0, 0.4433], ["Si", 0.6667, 0.1667, 0.4433], ["Si", 0.8333, 0.5, 0.4433], ["Si", 0.0, 0.8333, 0.4433], ["Si", 0.0, 0.3333, 0.4433], ["C", 1.0, 0.5, 0.4294], ["C", 0.1667, 0.8333, 0.4294], ["C", 0.0, 0.0, 0.4294], ["C", 0.1667, 0.3333, 0.4294], ["C", 0.3333, 0.6667, 0.4294], ["C", 0.3333, 0.1667, 0.4294], ["C", 0.5, 0.5, 0.4294], ["C", 0.6667, 0.8333, 0.4294], ["C", 0.5, 1.0, 0.4294], ["C", 0.6667, 0.3333, 0.4294], ["C", 0.8333, 0.6667, 0.4294], ["C", 0.8333, 0.1667, 0.4294], ["Si", 1.0, 0.5, 0.3871], ["Si", 0.1667, 0.8333, 0.3871], ["Si", 0.0, 0.0, 0.3871], ["Si", 0.1667, 0.3333, 0.3871], ["Si", 0.3333, 0.6667, 0.3871], ["Si", 0.3333, 0.1667, 0.3871], ["Si", 0.5, 0.5, 0.3871], ["Si", 0.6667, 0.8333, 0.3871], ["Si", 0.5, 1.0, 0.3871], ["Si", 0.6667, 0.3333, 0.3871], ["Si", 0.8333, 0.6667, 0.3871], ["Si", 0.8333, 0.1667, 0.3871], ["C", 0.1667, 0.6667, 0.373], ["C", 0.3333, 0.0, 0.373], ["C", 0.1667, 0.1667, 0.373], ["C", 0.3333, 0.5, 0.373], ["C", 0.5, 0.8333, 0.373], ["C", 0.5, 0.3333, 0.373], ["C", 0.6667, 0.6667, 0.373], ["C", 0.8333, 0.0, 0.373], ["C", 0.6667, 0.1667, 0.373], ["C", 0.8333, 0.5, 0.373], ["C", 0.0, 0.8333, 0.373], ["C", 0.0, 0.3333, 0.373], ["H", 0.1667, 0.6667, 0.3491], ["H", 0.3333, 0.0, 0.3491], ["H", 0.1667, 0.1667, 0.3491], ["H", 0.3333, 0.5, 0.3491], ["H", 0.5, 0.8333, 0.3491], ["H", 0.5, 0.3333, 0.3491], ["H", 0.6667, 0.6667, 0.3491], ["H", 0.8333, 0.0, 0.3491], ["H", 0.6667, 0.1667, 0.3491], ["H", 0.8333, 0.5, 0.3491], ["H", 0.0, 0.8333, 0.3491], ["H", 0.0, 0.3333, 0.3491], ["Si", 0.9989, 0.4936, 0.9994], ["Si", 0.1631, 0.8376, 0.0007], ["Si", 0.9973, 0.0, 0.0015], ["Si", 0.1708, 0.3301, 0.9992], ["Si", 0.3314, 0.668, 0.001], ["Si", 0.3364, 0.1635, 0.0005], ["Si", 0.4967, 0.4984, 0.9988], ["Si", 0.6638, 0.8326, 0.9985], ["Si", 0.4983, 0.9965, 0.0013], ["Si", 0.6679, 0.3302, 0.9996], ["Si", 0.8379, 0.6677, 0.9995], ["Si", 0.8328, 0.1618, 0.0003], ["C", 0.1628, 0.6658, 0.0128], ["C", 0.3331, 0.9973, 0.0149], ["C", 0.1688, 0.1649, 0.0139], ["C", 0.3324, 0.5004, 0.0137], ["C", 0.4992, 0.8309, 0.015], ["C", 0.5023, 0.3346, 0.0134], ["C", 0.6668, 0.6651, 0.0116], ["C", 0.8291, 0.9965, 0.0147], ["C", 0.6665, 0.1644, 0.014], ["C", 0.834, 0.4981, 0.0131], ["C", 0.9976, 0.8335, 0.0154], ["C", 0.0022, 0.3293, 0.0134], ["Si", 0.1655, 0.6663, 0.0558], ["Si", 0.333, 0.9993, 0.0565], ["Si", 0.1671, 0.1664, 0.0561], ["Si", 0.3331, 0.5, 0.056], ["Si", 0.5003, 0.8329, 0.0565], ["Si", 0.5008, 0.334, 0.0558], ["Si", 0.6667, 0.6665, 0.0552], ["Si", 0.8318, 0.9989, 0.0564], ["Si", 0.6666, 0.1662, 0.0562], ["Si", 0.8333, 0.4996, 0.0558], ["Si", 0.9993, 0.8333, 0.0567], ["Si", 0.0007, 0.3324, 0.0559], ["C", 0.1667, 0.5, 0.0702], ["C", 0.3333, 0.8333, 0.0702], ["C", 0.1667, 1.0, 0.0702], ["C", 0.3333, 0.3333, 0.0702], ["C", 0.5, 0.6667, 0.0702], ["C", 0.5, 0.1667, 0.0702], ["C", 0.6667, 0.5, 0.0702], ["C", 0.8333, 0.8333, 0.0702], ["C", 0.6667, 1.0, 0.0702], ["C", 0.8333, 0.3333, 0.0702], ["C", 0.0, 0.6667, 0.0702], ["C", 0.0, 0.1667, 0.0702], ["Si", 0.1667, 0.5, 0.1125], ["Si", 0.3333, 0.8333, 0.1125], ["Si", 0.1667, 1.0, 0.1125], ["Si", 0.3333, 0.3333, 0.1125], ["Si", 0.5, 0.6667, 0.1125], ["Si", 0.5, 0.1667, 0.1125], ["Si", 0.6667, 0.5, 0.1125], ["Si", 0.8333, 0.8333, 0.1125], ["Si", 0.6667, 1.0, 0.1125], ["Si", 0.8333, 0.3333, 0.1125], ["Si", 0.0, 0.6667, 0.1125], ["Si", 0.0, 0.1667, 0.1125], ["C", 0.1667, 0.6667, 0.1265], ["C", 0.3333, 0.0, 0.1265], ["C", 0.1667, 0.1667, 0.1265], ["C", 0.3333, 0.5, 0.1265], ["C", 0.5, 0.8333, 0.1265], ["C", 0.5, 0.3333, 0.1265], ["C", 0.6667, 0.6667, 0.1265], ["C", 0.8333, 0.0, 0.1265], ["C", 0.6667, 0.1667, 0.1265], ["C", 0.8333, 0.5, 0.1265], ["C", 0.0, 0.8333, 0.1265], ["C", 0.0, 0.3333, 0.1265], ["Si", 0.1667, 0.6667, 0.1687], ["Si", 0.3333, 0.0, 0.1687], ["Si", 0.1667, 0.1667, 0.1687], ["Si", 0.3333, 0.5, 0.1687], ["Si", 0.5, 0.8333, 0.1687], ["Si", 0.5, 0.3333, 0.1687], ["Si", 0.6667, 0.6667, 0.1687], ["Si", 0.8333, 0.0, 0.1687], ["Si", 0.6667, 0.1667, 0.1687], ["Si", 0.8333, 0.5, 0.1687], ["Si", 0.0, 0.8333, 0.1687], ["Si", 0.0, 0.3333, 0.1687], ["C", 1.0, 0.5, 0.1826], ["C", 0.1667, 0.8333, 0.1826], ["C", 0.0, 0.0, 0.1826], ["C", 0.1667, 0.3333, 0.1826], ["C", 0.3333, 0.6667, 0.1826], ["C", 0.3333, 0.1667, 0.1826], ["C", 0.5, 0.5, 0.1826], ["C", 0.6667, 0.8333, 0.1826], ["C", 0.5, 1.0, 0.1826], ["C", 0.6667, 0.3333, 0.1826], ["C", 0.8333, 0.6667, 0.1826], ["C", 0.8333, 0.1667, 0.1826], ["Si", 1.0, 0.5, 0.2249], ["Si", 0.1667, 0.8333, 0.2249], ["Si", 0.0, 0.0, 0.2249], ["Si", 0.1667, 0.3333, 0.2249], ["Si", 0.3333, 0.6667, 0.2249], ["Si", 0.3333, 0.1667, 0.2249], ["Si", 0.5, 0.5, 0.2249], ["Si", 0.6667, 0.8333, 0.2249], ["Si", 0.5, 1.0, 0.2249], ["Si", 0.6667, 0.3333, 0.2249], ["Si", 0.8333, 0.6667, 0.2249], ["Si", 0.8333, 0.1667, 0.2249], ["C", 0.1667, 0.6667, 0.239], ["C", 0.3333, 0.0, 0.239], ["C", 0.1667, 0.1667, 0.239], ["C", 0.3333, 0.5, 0.239], ["C", 0.5, 0.8333, 0.239], ["C", 0.5, 0.3333, 0.239], ["C", 0.6667, 0.6667, 0.239], ["C", 0.8333, 0.0, 0.239], ["C", 0.6667, 0.1667, 0.239], ["C", 0.8333, 0.5, 0.239], ["C", 0.0, 0.8333, 0.239], ["C", 0.0, 0.3333, 0.239], ["H", 0.1667, 0.6667, 0.2629], ["H", 0.3333, 0.0, 0.2629], ["H", 0.1667, 0.1667, 0.2629], ["H", 0.3333, 0.5, 0.2629], ["H", 0.5, 0.8333, 0.2629], ["H", 0.5, 0.3333, 0.2629], ["H", 0.6667, 0.6667, 0.2629], ["H", 0.8333, 0.0, 0.2629], ["H", 0.6667, 0.1667, 0.2629], ["H", 0.8333, 0.5, 0.2629], ["H", 0.0, 0.8333, 0.2629], ["H", 0.0, 0.3333, 0.2629], ["O", 0.4346, 0.8147, 0.9148], ["O", 0.5895, 0.9625, 0.853], ["Zr", 0.6369, 0.4956, 0.6758], ["O", 0.4786, 0.0728, 0.9092], ["Zr", 0.1541, 0.9822, 0.8431], ["N", 0.1298, 0.0823, 0.8081], ["O", 0.6766, 0.3181, 0.9625], ["O", 0.4798, 0.9883, 0.6488], ["O", 0.3316, 0.8334, 0.6981], ["O", 0.8652, 0.8185, 0.7565], ["O", 0.3763, 0.3171, 0.9172], ["Zr", 0.4409, 0.0892, 0.7642], ["O", 0.1309, 0.374, 0.7855], ["N", 0.9867, 0.5314, 0.7504], ["Zr", 0.831, 0.4266, 0.8717], ["O", 0.4049, 0.1112, 0.7168], ["O", 0.1484, 0.8454, 0.6498], ["Zr", 0.2016, 0.6258, 0.9116], ["N", 0.8176, 0.662, 0.6503], ["Zr", 0.2592, 0.2899, 0.7903], ["O", 0.9804, 0.0035, 0.9658], ["O", 0.0906, 0.217, 0.6933], ["Si", 0.738, 0.1155, 0.7329], ["O", 0.6357, 0.3727, 0.8446], ["O", 0.3758, 0.2409, 0.7611], ["O", 0.3376, 0.157, 0.6479], ["Zr", 0.5092, 0.836, 0.6744], ["O", 0.1002, 0.1641, 0.7536], ["N", 0.6471, 0.1376, 0.7606], ["Zr", 0.9417, 0.006, 0.7815], ["O", 0.8204, 0.0416, 0.8127], ["Si", 0.2348, 0.7656, 0.8009], ["Zr", 0.6168, 0.5209, 0.8137], ["O", 0.5059, 0.6805, 0.6999], ["Si", 0.4177, 0.6591, 0.7771], ["O", 0.9657, 0.8667, 0.9189], ["O", 0.1486, 0.8585, 0.965], ["O", 0.8015, 0.2297, 0.8534], ["Zr", 0.8381, 0.9509, 0.9331], ["O", 0.4234, 0.3646, 0.6928], ["Zr", 0.8569, 0.3157, 0.9351], ["O", 0.2628, 0.851, 0.7674], ["Zr", 0.9238, 0.4504, 0.6905], ["O", 0.06, 0.6851, 0.9229], ["O", 0.4758, 0.4894, 0.9621], ["Zr", 0.314, 0.4744, 0.6807], ["O", 0.4119, 0.3323, 0.8238], ["O", 0.821, 0.0376, 0.7486], ["O", 0.1364, 0.5131, 0.7026], ["Si", 0.9279, 0.5108, 0.787], ["O", 0.3633, 0.7256, 0.804], ["O", 0.9907, 0.4694, 0.9628], ["O", 0.1467, 0.9923, 0.6988], ["Zr", 0.0891, 0.3686, 0.7426], ["Zr", 0.7036, 0.8282, 0.7271], ["Si", 0.8064, 0.7576, 0.8672], ["O", 0.2862, 0.6131, 0.7528], ["O", 0.9378, 0.9167, 0.8547], ["Zr", 0.709, 0.16, 0.809], ["O", 0.494, 0.9791, 0.9646], ["O", 0.7435, 0.4404, 0.7092], ["O", 0.3426, 0.6924, 0.964], ["Zr", 0.2629, 0.2011, 0.7197], ["O", 0.2428, 0.735, 0.8745], ["O", 0.6669, 0.3538, 0.6505], ["Zr", 0.324, 0.0086, 0.6768], ["O", 0.7539, 0.6821, 0.7069], ["Zr", 0.793, 0.0303, 0.8633], ["O", 0.9899, 0.4326, 0.8988], ["Zr", 0.415, 0.9344, 0.876], ["O", 0.4937, 0.5144, 0.6471], ["O", 0.8521, 0.6346, 0.8718], ["O", 0.6905, 0.6907, 0.8387], ["O", 0.5689, 0.7758, 0.762], ["Si", 0.3325, 0.4097, 0.9393], ["O", 0.8638, 0.6812, 0.9631], ["O", 0.6603, 0.8489, 0.6468], ["O", 0.8342, 0.1577, 0.9633], ["Si", 0.9609, 0.1008, 0.6722], ["O", 0.3593, 0.1622, 0.965], ["Si", 0.4884, 0.8359, 0.9492], ["O", 0.1926, 0.3307, 0.9625], ["O", 0.8661, 0.9534, 0.6926], ["O", 0.7139, 0.3439, 0.9067], ["O", 0.871, 0.2619, 0.7169], ["O", 0.0706, 0.6317, 0.8053], ["Zr", 0.1937, 0.7056, 0.729], ["O", 0.2775, 0.403, 0.7277], ["O", 0.9824, 0.4843, 0.6489], ["O", 0.8728, 0.1611, 0.6516], ["Zr", 0.4965, 0.2352, 0.9313], ["O", 0.4461, 0.5303, 0.7892], ["N", 0.5045, 0.1411, 0.8085], ["Zr", 0.8376, 0.6077, 0.7409], ["O", 0.7357, 0.8298, 0.8897], ["O", 0.007, 0.0109, 0.6475], ["Si", 0.4704, 0.2254, 0.8374], ["O", 0.2476, 0.8761, 0.8261], ["O", 0.0072, 0.6832, 0.7047], ["Si", 0.0095, 0.7778, 0.942], ["O", 0.6406, 0.9844, 0.7087], ["N", 0.6468, 0.8402, 0.9593], ["O", 0.3455, 0.6628, 0.6495], ["N", 0.3512, 0.1062, 0.8618], ["O", 0.8707, 0.3568, 0.8022], ["N", 0.7823, 0.5434, 0.7854], ["Zr", 0.956, 0.8197, 0.6784], ["O", 0.2935, 0.5043, 0.9175], ["O", 0.8472, 0.1115, 0.9054], ["O", 0.1903, 0.3597, 0.6466]]}, "definitions": "The barrier for holes is the channel's valence edge less the insulator's, and that for electrons is the insulator's conduction edge less the channel's. By our own rule, the glass's valence edge passes over one filled level for every 20 anions, which in oxides usually puts it 0.2 to 0.7 eV under the highest, and with nitrogen can put it further. Its conduction edge passes over up to as many empty levels that are spread over fewer than ten atoms.", "run_times": ["r²SCAN and HSE06 on the channel's crystal (8 atoms): 8 s on 16 vCPUs (Intel Xeon).", "melt, quench and vibrations of the glass with PET-MAD, 6 runs (105 atoms): 953 to 1,936 s each on 4 vCPUs (AMD EPYC, Intel Xeon).", "r²SCAN relaxation of the glass in the DFT code, 6 runs (105 atoms): 197 to 907 s each on 16 vCPUs (AMD EPYC, Intel Xeon).", "levels of the glass in the DFT code, once with HSE06 and twice with dielectric-dependent PBE0, 6 runs (105 atoms): 199 to 550 s each on 16 vCPUs (AMD EPYC, Intel Xeon).", "melt and quench of the insulator on the channel with PET-MAD, 10 runs (278 atoms): 1,479 to 4,851 s each on 16 vCPUs (AMD EPYC).", "r²SCAN relaxation of the stack in the DFT code, 10 runs (374 atoms): 189 to 527 s each on 16 vCPUs (AMD EPYC, Intel Xeon)."]}